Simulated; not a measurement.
{"material": "rutile TiO₂ with 2 Gd for Ti and 1 O vacancy in 16 formula units, in the lowest arrangement found, stress-free", "wanted": "its permittivity, soft modes and gap, as a capacitor's dielectric", "series": ["rutile TiO₂ with 2 M for Ti and 1 O vacancy in 16 formula units, in the lowest arrangement found, stress-free: M changes", "rutile TiO₂ with n times 2 Gd for Ti and 1 O vacancy, in the lowest arrangement found, stress-free: the share changes"], "method": "Plane-wave PAW DFT in VASP 6.6.1 (a patched build, r10 and r13), at 0 K and without spin, in a neutral periodic cell, Ti₁₄Gd₂O₃₁. It has a cutoff of 600 eV, mostly the GW potentials, a correction for Pulay stress, and 8 k-points, moved a quarter of a step off Γ. The 4f shell of Gd is held in the core. The learned potential PET-MAD relaxed all 44 distinct arrangements of the added and missing atoms. It then searched for distortions from 218 shaken starts, and PBEsol relaxed its lowest 5 minima and went on from the lowest. The arrangements had two searches, of which the second and longer favoured symmetric ones, and replaced the first only if PBEsol put it 3 meV per formula unit lower. As the cell repeats, its added Gd atoms form endless rows of sites under 4.7 Å apart. Each functional relaxed the atoms and the lattice itself, and went on downhill wherever a vibration at Γ was unstable, alone or with a strain, whose stiffness was taken from the learned potential. So only distortions with this cell's period were tried. Force constants are by central differences: along all 138 directions in PBEsol, and along the soft and polar ones (18 in r²SCAN+rVV10 and 32 in the LDA) in the others, with PBEsol's between the rest. Optical permittivities and Born charges are by perturbation theory, which VASP doesn't have for meta-GGAs. So each permittivity that is labelled r²SCAN+rVV10 has that functional's structure and forces, but PBEsol's optical part and Born charges on that structure. For fields of 1 MV/cm, the atoms are relaxed at fixed strain under the field's forces on their zero-field Born charges, with the symmetry that the field leaves. Gaps are on a finer mesh through Γ. A hybrid's is for the r²SCAN+rVV10 structure, as PBEsol's gap there plus the hybrid's change from it on a coarse mesh. The dielectric-dependent hybrid is PBE0 with its share of exact exchange set to 1 over PBEsol's mean optical permittivity there.", "definitions": "Permittivities are relative and at fixed strain, for one domain with classical ions at 0 K, and have no part from moving walls, hopping defects or carriers. a, b and c are the conventional axes of the ideal rutile structure, as this cell deforms them. Where it shears them, values along a, b and c are along the three perpendicular directions that lie nearest to them. A mean is a third of the trace. A numerical range is for every force constant being 0.1 eV/Å² stiffer or softer, and a permittivity is given as over a value where a direction that carries a dipole is too flat to resolve. The permittivity between two fields is the change in electric displacement over the change in field, each applied to the relaxed cell. An axis's soft mode is the lowest transverse vibration that gives at least a tenth of the ions' permittivity along it, or else the one that gives most. Where several give about a tenth, a slight change in the forces can change which that is. A negative frequency is an imaginary one. A polar distortion is one that allows a polarisation which the ions on their ideal sites wouldn't, and may be only a dopant's off-centring. Shifts are from the nearest ideal sites, less the anions' mean shift. Their polarisation has no part from the electrons, and includes that of the atoms that move around a dopant or vacancy, which isn't ferroelectricity. Space groups hold within 0.012 Å, and coordinations are Hoppe's effective ones. A cell's framework is the bonds of the cations on Ti's sites, up to 1.3 times each one's mean length. The cell counts as its phase while it keeps most of the ideal framework's bonds, gains few others, and keeps roughly its shape, so it may be tilted, distorted, or rebuilt around a dopant.", "known_errors": ["Against measurements, where the first method is judged by marks that were set beforehand. In these checks alone, a cell with any polar distortion counts as having a 1/ε of 0, since none of the measured crystals is ferroelectric.", "1/ε of rutile, anatase, SnO₂ and GeO₂ at room temperature, in r²SCAN+rVV10, PBEsol and the LDA: 7 values are off by a mean 27%, 31% and 21%, or with signs −23%, −31% and −19% (mark 20%). That misses.", "1/ε of rutile, titanates and BaZrO₃ under 50 K, in r²SCAN+rVV10, PBEsol and the LDA: 6 values are off by a mean 32%, 49% and 31%, or with signs −27%, −49% and −2.7% (mark 20%). That misses.", "1/ε between undoped oxides or their axes, in r²SCAN+rVV10, PBEsol and the LDA: 20 changes are off by 23%, 24% and 26% of their mean size (mark 50%); the sign is right in 20, 20 and 20 of 20 (mark 80%). That passes. Scored again afterwards, with each polar cell's own permittivity: 20 changes are off by 24%, 26% and 26% of their mean size; the sign is right in 20, 19 and 20 of 20.", "1/ε with doping or alloying, in rutile, perovskites and MgO, where Al in rutile has only a sign, in r²SCAN+rVV10, PBEsol and the LDA: 7 changes are off by 132%, 122% and 136% of their mean size (mark 50%); the sign is right in 8, 5 and 7 of 10 (mark 80%). That misses. Scored again afterwards, with each polar cell's own permittivity: 7 changes are off by 62%, 72% and 63% of their mean size; the sign is right in 8, 6 and 7 of 10.", "SrTiO₃'s permittivity between ±1 MV/cm at room temperature, from a fit that is probably extrapolated, and which of two directions in rutile a field lowers more, in r²SCAN+rVV10, PBEsol and the LDA: 1 value is off by 39%, 54% and 17%, or with signs 39%, 54% and 17% (mark 30%); the sign is right in 1, 1 and 1 of 1 (mark 100%). That misses.", "Undoped oxides' soft modes at room temperature, in r²SCAN+rVV10, PBEsol and the LDA: 11 values are off by a mean 17%, 27% and 15%, or with signs −14%, −27% and −9% (mark 15%). That misses.", "Undoped oxides' lattice constants at room temperature, in r²SCAN+rVV10, PBEsol and the LDA: 12 values are off by a mean 0.2%, 0.3% and 1.2%, or with signs −0.2%, −0.3% and −1.2% (mark 0.5%). That passes.", "Undoped oxides' optical permittivity, which for the first method is PBEsol's on its structure, in r²SCAN+rVV10, PBEsol and the LDA: 7 values are off by a mean 15%, 16% and 15%, or with signs 15%, 16% and 15% (mark 10%). That misses.", "Undoped oxides' gaps, mostly optical ones, in HSE06, the dielectric-dependent hybrid, r²SCAN+rVV10, PBEsol and the LDA: 18 values are off by a mean 8%, 6%, 29%, 42% and 40%, or with signs −2.6%, 3.0%, −29%, −42% and −40% (mark 10%); 11 changes are off by 38%, 20%, 38%, 48% and 43% of their mean size (mark 50%); the sign is right in 10, 11, 10, 9 and 10 of 11 (mark 80%). That passes.", "Undoped rutile TiO₂ is much too soft here. Its permittivity in r²SCAN+rVV10 is about 270 along a and 440 along c, against a measured 90 and 167 at room temperature, and 115 and 251 at 4 K (Samara and Peercy). So it probably turns polar too readily with strain or dopants. In PBEsol even the stress-free crystal distorts, by its vibration at (½, ½, ¼), which the real one doesn't.", "A ferroelectric cell's permittivity is that of one frozen domain. So a dopant or strain that makes it more polar can lower it here, and yet raise it at room temperature, by bringing the Curie point nearer. No such permittivity has a check against measurements.", "A finer k-mesh moved a soft mode's force constant by up to 0.1 eV/Å² in rutile, anatase and SrTiO₃, which is about 3% of a permittivity of 100, and 30% of one of 1,000. Equivalent axes can differ by as much. Four cases were repeated whole on finer meshes, which moved their gaps by under 1%.", "In the first 63 repeats in Quantum ESPRESSO, with other potentials, PBEsol's 1/ε differed by a median 3%. Soft crystals differed more: KTaO₃'s permittivity was about 330 here and 2,500 there, and BaO's 109 and 75.", "A doped cell is one arrangement, and not an average over them. So the arrangement, and the cell's shape, can decide the sign of a change, and of a trend with the share.", "The learned potential slightly favours polar forms. Of the first 135 cells that were searched again from another seed, two ended lower, by 1 and 4 meV per formula unit. "], "doubts": ["Some of these results are doubtful; see the notes after them."], "static_permittivity_along_a_b_c": {"r²SCAN+rVV10": [70.8, 61.8, 110], "PBEsol": [70.2, 58.8, 116], "LDA": [61.7, 53.7, 148]}, "mean_static_permittivity": {"r²SCAN+rVV10": 80.9, "PBEsol": 81.5, "LDA": 87.8}, "principal_static_permittivities": {"r²SCAN+rVV10": [36.1, 78.1, 129], "PBEsol": [35.0, 75.4, 134], "LDA": [35.4, 65.5, 162]}, "optical_permittivity_along_a_b_c": {"PBEsol on the r²SCAN+rVV10 structure": [6.26, 6.17, 7.07], "PBEsol": [6.2, 6.1, 7.03], "LDA": [6.39, 6.29, 7.22]}, "along c (the most polarisable axis in PBEsol)": {"static_permittivity's_numerical_range": {"r²SCAN+rVV10": [102, 121], "PBEsol": [107, 127], "LDA": [132, 172]}, "permittivity_between_fields_of_±1_MV_per_cm": {"r²SCAN+rVV10": 201, "PBEsol": 208, "LDA": 193}, "polarisation_gained_in_each_field_uC_per_cm2": {"r²SCAN+rVV10": [26.9, 8.56], "PBEsol": [27.51, 9.14], "LDA": [24.24, 9.77]}, "energy_stored_in_each_field_J_per_cm3": {"r²SCAN+rVV10": [15.28, 4.12], "PBEsol": [14.99, 4.4], "LDA": [10.6, 4.5]}}, "soft_mode_along_a_b_c_per_cm": {"r²SCAN+rVV10": [40, 40, 58], "PBEsol": [43, 43, 58], "LDA": [240, 243, 54]}, "its_share_of_the_ions'_permittivity": {"r²SCAN+rVV10": [0.12, 0.14, 0.22], "PBEsol": [0.11, 0.1, 0.19], "LDA": [0.13, 0.11, 0.46]}, "the_cell's_lowest_and_highest_optical_vibration_per_cm": {"PBEsol": [43, 831]}, "gap_eV": {"r²SCAN+rVV10": 2.52, "PBEsol": 2.17, "LDA": 2.13, "HSE06": 3.73, "dielectric-dependent hybrid": 3.57}, "dielectric-dependent_hybrid's_share_of_exact_exchange": 0.154, "space_group": {"r²SCAN+rVV10": "P1, whose arrangement is itself polar", "PBEsol": "P1, whose arrangement is itself polar", "LDA": "P1, whose arrangement is itself polar"}, "a_b_c_A": {"r²SCAN+rVV10": [4.636, 4.663, 3.057], "PBEsol": [4.646, 4.669, 3.046], "LDA": [4.59, 4.616, 3.023]}, "angles_deg": {"r²SCAN+rVV10": [90.3, 89.5, 93.2], "PBEsol": [90.3, 89.5, 93.3], "LDA": [90.2, 89.6, 93.0]}, "volume_per_formula_unit_A3": {"r²SCAN+rVV10": 32.99, "PBEsol": 32.99, "LDA": 31.98}, "mean_polar_shift_of_Ti_along_a_b_c_A": {"r²SCAN+rVV10": [-0.05, 0.045, -0.034], "PBEsol": [-0.055, 0.052, -0.037], "LDA": [-0.042, 0.042, -0.025]}, "polarisation_of_the_ions'_shifts_by_formal_charges_uC_per_cm2": {"r²SCAN+rVV10": 12.4, "PBEsol": 13.7, "LDA": 10.6}, "what_explains_them_in_r²SCAN+rVV10": {"by_element": {"Ti": {"mean_bond_A": 1.929, "shortest_bond_A": 1.759, "coordination": 5.3, "largest_shift_A": 0.51, "mean_PBEsol_born_charge_along_a_b_c_e": [5.64, 5.55, 6.59]}, "Gd": {"mean_bond_A": 2.265, "shortest_bond_A": 2.18, "coordination": 6.1, "largest_shift_A": 0.38, "mean_PBEsol_born_charge_along_a_b_c_e": [4.09, 4.17, 4.89]}, "O": {"largest_shift_A": 0.46, "mean_PBEsol_born_charge_along_a_b_c_e": [-2.81, -2.78, -3.29]}}, "framework's_bonds": {"ideal": 93, "lost": 0, "new": 1}, "cations_on_the_sites_beside_each_anion_vacancy": ["Ti Ti Ti"], "valence_edge": {"over_the_mean_potential_at_the_oxygen_cores_eV": 122.64, "elements'_shares": {"O": 0.98}}, "conduction_edge": {"over_the_mean_potential_at_the_oxygen_cores_eV": 125.17, "elements'_shares": {"Ti": 0.93, "O": 0.06}}}, "changes": {"from": "rutile TiO₂, stress-free", "1000 over the mean static permittivity": {"r²SCAN+rVV10": 9.3, "PBEsol": 10.2, "LDA": 7.3, "methods_agree_on_the_sign": "yes"}, "the permittivity between fields of ±1 MV/cm along the most polarisable axis": {"r²SCAN+rVV10": -103.0, "PBEsol": -207.0, "LDA": -79.0, "methods_agree_on_the_sign": "yes"}, "the gap, in eV": {"r²SCAN+rVV10": 0.31, "PBEsol": 0.3, "LDA": 0.29, "HSE06": 0.33, "dielectric-dependent hybrid": 0.57, "methods_agree_on_the_sign": "yes"}}, "r²SCAN+rVV10_structure": {"cell_A": [[4.532, 4.521, 6.122], [4.481, 4.546, -6.104], [-4.788, 4.802, -6.143]], "fractional_positions": {"Ti": "0.1408 0.3642 0.0237; 0.0142 0.9889 0.0081; 0.3913 0.1155 0.0331; 0.0020 0.4950 0.5297; 0.3825 0.6223 0.5052; 0.2381 0.2502 0.5129; 0.6030 0.3822 0.4692; 0.4888 0.9988 0.5020; 0.8973 0.1121 0.5514; 0.2660 0.7441 0.0234; 0.4696 0.5365 0.9550; 0.8976 0.5981 0.0324; 0.7349 0.2716 0.9289; 0.7509 0.7449 0.5285", "Gd": "0.0793 0.8745 0.4664; 0.6448 0.8793 0.0109", "O": "0.0588 0.1299 0.4714; 0.2203 0.2667 0.6947; 0.4505 0.0327 0.6707; 0.0345 0.4720 0.3024; 0.1060 0.5911 0.0040; 0.2723 0.2181 0.2954; 0.1520 0.1559 0.9975; 0.3551 0.3541 0.0042; 0.5910 0.1370 0.0053; 0.0444 0.9706 0.8159; 0.2844 0.7366 0.8095; 0.1827 0.6074 0.5197; 0.3486 0.8438 0.4843; 0.5329 0.4821 0.7995; 0.2251 0.7754 0.1961; 0.4036 0.3990 0.4935; 0.6032 0.5920 0.4981; 0.7670 0.2175 0.7779; 0.4732 0.5352 0.1841; 0.6442 0.1607 0.4867; 0.8405 0.3588 0.4916; 0.9344 0.0384 0.1405; 0.7070 0.7740 0.6915; 0.9810 0.5309 0.7060; 0.5235 0.9708 0.3056; 0.3947 0.9089 0.0144; 0.8263 0.7295 0.3447; 0.6752 0.6070 0.0262; 0.8763 0.8290 0.9881; 0.9042 0.3907 0.9985; 0.8630 0.9289 0.5058"}}, "notes_on_the_results": {"doubts": ["The rutile cell is partly rebuilt, since its framework has 1 bond that the ideal phase lacks.", "In the LDA a field of 1 MV/cm seems to switch the cell to another polarisation or form, which may even lie slightly lower, so the permittivity between the fields includes that jump, and may not be reversible.", "In r²SCAN+rVV10 and PBEsol a field of 1 MV/cm polarises it over 50% more than its static permittivity would, so it's probably driven into or near another form, and may not come back.", "In r²SCAN+rVV10, PBEsol and the LDA the cell is polar, so its permittivity may be a frozen ferroelectric's, and far from that at room temperature."]}, "run_times": ["a search with the learned potential PET-MAD, 4 runs (47 atoms): 295 to 641 s each on 16 vCPUs (AMD EPYC, Intel Xeon).", "a search with the learned potential PET-MAD, 4 runs (47 atoms): 279 to 572 s each on 32 vCPUs (AMD EPYC, Intel Xeon).", "PBEsol relaxation in VASP, 37 runs (47 atoms): 165 to 1,327 s each on 32 vCPUs (AMD EPYC, Intel Xeon).", "PBEsol forces on displaced atoms in VASP, 45 runs (47 atoms): 1,055 to 3,718 s each on 32 vCPUs (AMD EPYC, Intel Xeon).", "r²SCAN+rVV10 relaxation in VASP, 16 runs (47 atoms): 445 to 2,094 s each on 32 vCPUs (AMD EPYC, Intel Xeon).", "PBEsol permittivity and Born charges by perturbation theory in VASP, 4 runs (47 atoms): 1,479 to 4,400 s each on 32 vCPUs (AMD EPYC, Intel Xeon).", "r²SCAN+rVV10 forces on displaced atoms in VASP, 22 runs (47 atoms): 746 to 2,569 s each on 32 vCPUs (AMD EPYC, Intel Xeon).", "LDA relaxation in VASP, 14 runs (47 atoms): 121 to 1,219 s each on 32 vCPUs (AMD EPYC, Intel Xeon).", "LDA forces on displaced atoms in VASP, 18 runs (47 atoms): 155 to 3,163 s each on 32 vCPUs (AMD EPYC, Intel Xeon).", "r²SCAN+rVV10 relaxation under constant forces in VASP, 10 runs (47 atoms): 1,253 to 3,345 s each on 32 vCPUs (AMD EPYC, Intel Xeon).", "r²SCAN+rVV10 levels on a fine mesh in VASP (47 atoms): 1,680 s on 32 vCPUs (AMD EPYC).", "PBEsol relaxation under constant forces in VASP, 6 runs (47 atoms): 403 to 1,330 s each on 32 vCPUs (AMD EPYC).", "PBEsol levels on a fine mesh in VASP, 7 runs (47 atoms): 843 to 1,115 s each on 32 vCPUs (AMD EPYC, Intel Xeon).", "LDA permittivity and Born charges by perturbation theory in VASP (47 atoms): 3,381 s on 32 vCPUs (Intel Xeon).", "LDA relaxation under constant forces in VASP, 3 runs (47 atoms): 647 to 1,211 s each on 32 vCPUs (AMD EPYC, Intel Xeon).", "LDA levels on a fine mesh in VASP (47 atoms): 897 s on 32 vCPUs (AMD EPYC).", "HSE06 single point in VASP, 6 runs (47 atoms): 1,021 to 2,288 s each on 32 vCPUs (AMD EPYC, Intel Xeon).", "dielectric-dependent hybrid single point in VASP (47 atoms): 1,505 s on 32 vCPUs (AMD EPYC).", "a relaxation with the learned potential PET-MAD (47 atoms): 143 s on 8 vCPUs (AMD EPYC)."]}